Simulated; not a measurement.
{"formula": "CoZr2S4", "space_group": "Cm", "property": "electronic permittivity and Born charges", "method": {"name": "HSE06 perturbation theory, with the ions held, on the structure from r²SCAN, in its magnetic order and averaged over that order's domains", "program": "dft", "known_error": "In our tests of HSE06 on 15 magnetic insulators, beside four in which it gave no value or didn't finish, the electronic permittivity was typically 6% from the measured one, and no crystal's mean error was much over 10%, except in two compounds of Eu, whose values were 20 and 51% too high, but no tested crystal had a moment on a 4d or 5d metal."}, "notes": ["The indices and the reflectance, at normal incidence, hold well below the gap and above the vibrations, and the polarisability is by Clausius and Mossotti's relation. A single permittivity is a mean over directions, and the single index and the reflectance follow from the mean electronic permittivity. The principal indices are listed lowest first, and the birefringence is their spread.", "Tensors have x along a and y in the plane of a and b, and a Born tensor is that of the atom at its site's listed position, with a row for each direction of the field. An element's sites are numbered in the structure's order.", "The structure's stability wasn't tested in HSE06.", "The remaining notes are on the crystal's structure and ground state.", "r²SCAN's large moments can open a gap in a chalcogenide or pnictide of Fe, Co or Ni that is really a metal, as FeSe is, though a real gap may also be over twice as wide.", "r²SCAN can choose the wrong magnetic order, or give one to a crystal that really has none.", "r²SCAN puts the magnetic metals Cr, Fe and Co too low in energy beside many of their compounds, so this crystal's energy above the hull may be too high."], "caution": "Some of these results are doubtful; see the notes after them.", "values": {"electronic_permittivity": 16.5, "refractive_index": 4.07, "principal_refractive_indices": [3.031, 4.209, 4.769], "birefringence": 1.738, "reflectance_below_the_gap": 0.366, "electronic_polarisability_Å3_per_formula_unit": 27.2, "electronic_permittivity_tensor": [[11.1, 0, -3.6], [0, 22.7, 0], [-3.6, 0, 15.8]], "born_charges_e": [{"site": "Co", "mean": -0.86, "tensor": [[0.63, 0, 1.67], [0, -1.36, 0], [0.61, 0, -1.84]]}, {"site": "Zr1", "mean": 4.95, "tensor": [[2.9, 0, -1.68], [0, 5.62, 0], [-2.42, 0, 6.33]]}, {"site": "Zr2", "mean": 2.48, "tensor": [[1.12, 0, -0.81], [0, 4.16, 0], [0.58, 0, 2.15]]}, {"site": "S1", "mean": -1.74, "tensor": [[-1.38, 0, 0.86], [0, -1.71, 0], [0.91, 0, -2.12]]}, {"site": "S2", "mean": -2.13, "tensor": [[-1.18, 0, 0.55], [0, -3.21, 0], [0.3, 0, -2.0]]}, {"site": "S3", "mean": -0.71, "tensor": [[-0.24, 0, -0.46], [0, -1.36, 0], [-0.39, 0, -0.53]]}, {"site": "S4", "mean": -2.0, "tensor": [[-1.85, 0, -0.13], [0, -2.15, 0], [0.42, 0, -1.99]]}]}, "structure": {"cell": {"a": 13.263, "b": 3.669, "c": 6.32, "beta": 117.77}, "sites": [["Co", "2a", 0, 0, 0], ["Zr", "2a", 0.1778, 0, 0.4995], ["Zr", "2a", 0.6751, 0, 0.0109], ["S", "2a", 0.0517, 0, 0.7096], ["S", "2a", 0.3036, 0, 0.2956], ["S", "2a", 0.5441, 0, 0.2108], ["S", "2a", 0.8033, 0, 0.7916]], "relaxed_in": "r²SCAN", "starting_structure": "a calculated one from the Materials Project"}, "ground_state": {"method": "r²SCAN", "program": "dft", "energy_above_hull_meV_per_atom": 43, "magnetic_order": "ferromagnetic", "kind_of_order_is_decided_in_this_method": false}, "notes_on_the_results": {"notes": ["Those differ slightly, which adds to the error of any difference between the runs, and can by itself fail a check.", "The field's first k-mesh was too coarse, so HSE06's response is from a finer one.", "Where the gap without exact exchange is narrow or closed, as it is here, HSE06's electronic permittivity can be far off.", "The remaining notes are on the crystal's structure and ground state.", "The magnetic order is undecided, since an order that lay near or below parallel spins in rougher runs has no final run on this structure.", "A distortion to a lower symmetry strains the crystal by up to 0.3% and shifts atoms by up to 0.07 Å, which is averaged out in the structure that is given."]}, "run_times": {"this_property": ["HSE06 single point (14 atoms, 48 k-points, spin-polarised): 96 s on 16 vCPUs (AMD EPYC).", "HSE06 DFPT permittivity and Born charges with their ground state (14 atoms, 48 k-points, spin-polarised): 3.9 h on 32 vCPUs (AMD EPYC).", "PBEsol+U single point, 7 runs (spin-polarised): from 19 s (28 atoms, 24 k-points) to 2.0 min (28 atoms, 168 k-points) on 16 vCPUs, summing to 5.5 min.", "PBEsol+U search for the lowest filling of the orbitals (28 atoms, 9 k-points, spin-polarised, light settings): 8.9 min on 4 vCPUs (Intel Xeon).", "PBEsol+U single point with band energies, 4 runs (14 atoms, 336 k-points, spin-polarised): from 45 s (bands at 15 k-points) to 1.8 min (bands at 474 k-points) on 16 vCPUs (AMD EPYC), summing to 4.5 min.", "HSE06 DFPT permittivity and Born charges with their ground state (14 atoms, 140 k-points, further k-points of its own for the field's response, spin-polarised): 52 min on 32 vCPUs (AMD EPYC).", "Together these used 156 vCPU-hours."]}}